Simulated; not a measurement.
{"title": "A matched pair for the selective deposition of Mo: MoO₂Cl₂, with aniline as the inhibitor, on Mo(110) and on bare HfO₂", "precursor": "MoO₂Cl₂ [dichlorodioxomolybdenum]", "inhibitor": "aniline", "co-reactant": "H₂ [hydrogen]", "series": ["Selective deposition: MoO₂Cl₂ [dichlorodioxomolybdenum], after aniline, on two surfaces. The first is bare Mo(110), and the second is each member in turn"], "method": "Plane-wave PAW DFT, on periodic slabs. Learned potentials quenched any glass and proposed the poses and paths, and r²SCAN+rVV10 refined the lowest, so it gives the structures, bond lengths and charges. The other functionals' energies are single points on those structures, with hybrids only where the slab has a gap. A lower pose or path may exist, and only a few sorts of first reaction were searched. On a layer those were up to three sorts at what is left of the surface, and one attack on the inhibitor.", "known_errors": "Such calculations failed our test of whether they predict a measured selectivity. A kinetic rule, which we fixed beforehand, turned their energies into a call of growth on one surface, on the other, or with no selectivity. It was right for 22 of 50 published cases (44%), where always saying “no selectivity” is right for 25. Of the 25 selective cases it got 6 and had 3 backwards, and it called 9 of the other 25 selective. Where all the functionals agreed it was right for 19 of 38. On 24 further cases it got 11, as does that same guess. This tests the slabs, the energies and that rule together, and says nothing of any one energy's accuracy. The simpler comparisons of rates that are given here weren't tested themselves, and neither they nor the methods' agreement should be read as a forecast of whether or where a film grows. Each surface is one small, ideal patch, which is taken to stay as it is. A rate is that of the most reactive site that was found, however scarce, so a face with few such sites can seem as reactive as one with many. Steps, grain boundaries, dirt, later reactions, the precursor's decomposition in the gas and the growth of nuclei are left out, so a ratio of first steps' rates isn't a film's selectivity. This method's transition states missed our check against measurements: r²SCAN+rVV10 put 18 of 19, mostly of small molecules on silicon and metals, lower against the gas than experiments do, and was off by 0.38 eV on average (76% of their mean size, or 3.7 decades in a rate at 250 °C), and rev-vdW-DF2 by 0.30 eV (59%). A second check judged r²SCAN+rVV10's mean errors by pass marks that we fixed beforehand. Its measurements are mostly of small molecules, and its desorptions mostly of weakly bound ones, near 200 K. The 55 free-energy barriers to desorption from metals were 22% off, mostly too high, which passes, but is no better than guessing one value for all (rev-vdW-DF2 was 30% off, mostly too low, and misses). Without Au and Ag r²SCAN+rVV10's error is 32%, which would miss. The 31 on bare oxides and graphite were 18% off, which passes (rev-vdW-DF2 was 29% off, and misses). The 20 prefactors of desorption were 1.5 decades off, mostly too high, which only just passes, but is no better than guessing one value for all. The 16 free-energy barriers to a first reaction on metals were 26% off, mostly too low, which misses (rev-vdW-DF2 was 26% off, mostly too low, and misses). The 14 free-energy barriers to a layer's decomposition on metals were 51% off, mostly too high, which misses, and is no better than guessing one value for all (rev-vdW-DF2 was 50% off, and misses). The worst was four times too high, in a perfect layer that left its fragments no free site, and 3 more layers gave no value. The 10 chances that a precursor reacts at a collision were 4.2 decades off, too high in 8, which misses, and is no better than guessing one value for all (rev-vdW-DF2 was 4.0 decades off, too high in 8, and misses). About half of those references are our estimates from the dose that saturates a face, whereas the calculation is for its best site. The 12 chances that H₂ or CH₄ reacts at a collision with a metal were 1.6 decades off, too high in 12, which passes (rev-vdW-DF2 was 1.0 decades off, too high in 10, and passes). The 43 full layers' densities were 27% off, which misses. On metals the outcome was right for 42 of 43 molecules that react on heating, and 18 of 27 that leave whole, which misses. Another 5 of its slowest cases hadn't ended. No rate was checked for a precursor of Mo, Ru or Hf, on a native oxide, or for any precursor on a layer.", "definitions": "Energies are electronic ones, in eV, with no zero-point term. A binding energy, a top and a reaction energy count from the surface and the molecule apart, and are negative where they lie lower. A reaction's top is its highest saddle, or what stands in for one, and its products may lie higher still. Its barrier is that top above the whole molecule's bound state, as it's given. No barrier was searched between that state and the gas or a path's start, so the desorption barrier is taken as the binding's size. A reaction's values are those of the site where its path was followed, and its product may lie lower at another. A table of the fastest reaction's rates takes each method's own fastest at each temperature. But on a layer each reaction's way in from the gas was followed too, and gives the top where it's the harder step. A layer's loss counts from the intact layer, with any co-reactant apart. It's that of one of the better-held molecules, so a weaker one may go sooner, and the last ones later. A method that has no value for it is given r²SCAN+rVV10's in the fates. Those and the uptakes are a freshly dosed layer's, before any co-reactant. A star marks what is bound to the surface, and ·H a molecule or ligand that has taken up a hydrogen.", "rates": {"about": "Rates are by transition-state theory, from each named method's energies on r²SCAN+rVV10's structures, with a value for each temperature. The spread is the range of the methods' logarithms. rev-vdW-DF2 and optB88-vdW are close kin, so their agreement shows little. Gases are ideal, with their translation, rigid rotation, symmetry number and spin. Calculated vibrations are r²SCAN+rVV10's harmonic ones, of the whole molecule and of the surface's light atoms that it engages. A small imaginary one counts as real, and any under 50 cm⁻¹ is raised to that. Vibrations from the clean face are r²SCAN+rVV10's harmonic ones for the same sort of state without the inhibitor, so they leave out any entropy that crowding takes. Estimated vibrations come from a rule of ours, which turns a gas's rigid motions into soft vibrations and is fitted to calculated ones, so their prefactors are only typical ones. On 919 calculated states, most of them outside that fit, it misses the free energy's thermal part by 12% on average (about 13-fold in a rate at 280 °C), and by far more with bulky ligands, so it's shifted to match a like calculated state where there is one. Every site is taken to cover 0.2 nm², to match the calculated one, to ignore its neighbours and to trap each molecule that strikes it while it's empty. Desorption follows from that by detailed balance. “At once” marks a constant over kT/h, about 10¹³ s⁻¹, where this theory fails and no spread is given. A reaction's rate is how fast an unreacted site is converted for good, if that were its only reaction. A product can fall back until its by-product leaves, or until a further step uses it up, which is assumed to take a second. Only the time that a site spends unreacted is counted, so a rate can exceed that step's. A reaction with no barrier, whose product lies below the bound molecule, is taken straight from the gas, with no wait as that molecule, so its rate is an upper limit. A layer's group that leaves as a molecule counts as lost only once it's in the gas. An H atom that splits off an arriving molecule on a metal is assumed not to return. The rate includes the wait for a molecule, so it can't exceed the collisions, and methods that all reach that limit may still differ on the barrier. Tunnelling, other conformers and a weakly bound molecule's free gliding are left out, so the spread isn't the whole error. These are single steps on an ideal face, and not rates of growth.", "celsius": [250, 400, 550], "pressures_Pa": {"precursor": 10, "inhibitor": 100, "co-reactant": 100}}, "surfaces": {"Mo(110)": {"is": "bare Mo(110)", "work_function_eV": {"r²SCAN+rVV10": 4.74}}, "bare HfO₂": {"is": "bare amorphous HfO₂", "note": "This is one patch of 1.2 nm² of one glass, whose sites differ from each other and from other patches'.", "slab's_band_edges_from_the_vacuum_eV": {"r²SCAN+rVV10": {"highest_filled": -7.09, "lowest_empty": -2.8}, "HSE06-D3(BJ)": {"highest_filled": -7.79, "lowest_empty": -2.43}}}}, "precursor_on_the_clean_surfaces": {"Mo(110)": {"doubts": ["Some of these results are doubtful; see the notes after them."], "whole_molecule": {"held_by": "4 bonds between its Mo and the face's Mo, 4 bonds between its O and the face's Mo and 5 bonds between its Cl and the face's Mo", "shortest_distances_Å": {"its Mo to the face's Mo": 2.39, "its O to the face's Mo": 1.91, "its Cl to the face's Mo": 2.51}, "its_most_stretched_bond": "Mo–Cl, by 27%", "bader_charge_of_the_bound_molecule_e": -2.42, "binding_energy_eV": {"r²SCAN+rVV10": -5.06, "rev-vdW-DF2": -4.54, "optB88-vdW": -4.52, "spread": "0.54 eV (11%)"}, "vibrations": "calculated", "desorption": {"log10_prefactor_per_second_at_400_C": 17.6, "log10_rate_constant_per_second": {"r²SCAN+rVV10": [-30.1, -19.5, -12.7], "rev-vdW-DF2": [-25.1, -15.5, -9.5], "optB88-vdW": [-24.9, -15.4, -9.4], "spread": [5.2, 4.1, 3.3]}}}, "fastest_reaction_by_r²SCAN+rVV10_at_400_C": {"equation": "MoO₂Cl₂ → MoO₂Cl* + Cl*", "doubts": ["Some of these results are doubtful; see the notes after them."], "sort": "scission of its Mo–Cl bond", "bader_charge_of_the_gas's_atoms_at_its_end_e": -2.71, "reaction_energy_eV": {"r²SCAN+rVV10": -5.98, "rev-vdW-DF2": -5.35, "optB88-vdW": -5.3, "spread": "0.68 eV (11%)"}, "vibrations": "calculated", "notes_on_the_results": {"doubts": ["No barrier was found on the path to its product, so its rate is an upper limit.", "Its reaction energy is that of a lower form of the product, to which no way was calculated."]}}, "other_reactions": [{"equation": "MoO₂Cl₂ → MoOCl* + O* + Cl*, in which further bonds part too", "doubts": ["Some of these results are doubtful; see the notes after them."], "r²SCAN+rVV10": {"reaction_energy_eV": -6.15}, "notes_on_the_results": {"doubts": ["Another proposed path, which might be lower, came to nothing in DFT.", "One of its bonds parts where no saddle was located, so its saddle is that of another stage.", "Bonds other than its own changed too, and the energies include that."]}}], "notes_on_the_results": {"doubts": ["The bound molecule has a bond far longer than in the gas (Mo–Cl, by 27%), so it's only loosely called whole.", "The single point of the bound molecule has a force of 0.18 eV/Å, where the run that made its structure had 0.02. That run had no spin, and the single point has moments."]}}, "bare HfO₂": {"cell": "1.19 nm², 93 atoms before the gas, 1×1 k-points and 540 eV", "whole_molecule": {"held_by": "1 bond between its Mo and the face's O, 1 bond between its O and the face's Hf and 1 bond between its Cl and the face's Hf", "shortest_distances_Å": {"its Mo to the face's O": 1.87, "its O to the face's Hf": 2.09, "its Cl to the face's Hf": 2.61}, "its_most_stretched_bond": "Mo–Cl, by 15%", "bader_charge_of_the_bound_molecule_e": -0.23, "binding_energy_eV": {"r²SCAN+rVV10": -3.08, "rev-vdW-DF2": -2.62, "optB88-vdW": -2.8, "HSE06-D3(BJ)": -3.23, "ωB97M-V": -3.08, "spread": "0.61 eV (20%)"}, "vibrations": "calculated", "desorption": {"log10_prefactor_per_second_at_400_C": 17.7, "log10_rate_constant_per_second": {"r²SCAN+rVV10": [-10.6, -4.3, -0.3], "rev-vdW-DF2": [-6.2, -0.9, 2.5], "optB88-vdW": [-7.9, -2.2, 1.4], "HSE06-D3(BJ)": [-12.0, -5.4, -1.2], "ωB97M-V": [-10.6, -4.3, -0.3], "spread": [5.8, 4.5, 3.7]}}}, "fastest_reaction_by_r²SCAN+rVV10_at_400_C": {"equation": "MoO₂Cl₂ → MoO₂Cl* + Cl*", "doubts": ["Some of these results are doubtful; see the notes after them."], "sort": "scission of its Mo–Cl bond", "bader_charge_of_the_gas's_atoms_at_its_end_e": -0.29, "reaction_energy_eV": {"r²SCAN+rVV10": -2.87, "rev-vdW-DF2": -2.39, "optB88-vdW": -2.56, "HSE06-D3(BJ)": -3.0, "ωB97M-V": -2.92, "spread": "0.61 eV (21%)"}, "vibrations": "calculated", "notes_on_the_results": {"doubts": ["No barrier was found on the path to its product. By r²SCAN+rVV10 at 400 °C its product mostly falls back, so its rate rests on the assumed further step, and would be higher if that is quicker."]}}}}, "inhibitor_on_the_clean_surfaces": {"Mo(110)": {"whole_molecule": {"held_by": "10 bonds between its C and the face's Mo and 1 bond between its N and the face's Mo", "shortest_distances_Å": {"its C to the face's Mo": 2.2, "its N to the face's Mo": 2.3}, "its_most_stretched_bond": "C–C, by 5%", "bader_charge_of_the_bound_molecule_e": -0.97, "binding_energy_eV": {"r²SCAN+rVV10": -3.47, "rev-vdW-DF2": -3.16, "optB88-vdW": -2.94, "spread": "0.53 eV (15%)"}, "vibrations": "calculated", "desorption": {"log10_prefactor_per_second_at_400_C": 18.8, "log10_rate_constant_per_second": {"r²SCAN+rVV10": [-14.3, -6.9, -2.2], "rev-vdW-DF2": [-11.3, -4.6, -0.3], "optB88-vdW": [-9.2, -2.9, 1.0], "spread": [5.1, 4.0, 3.2]}}}, "fastest_reaction_by_r²SCAN+rVV10_at_400_C": {"equation": "aniline → NHPh* + H*, by N–H scission", "doubts": ["Some of these results are doubtful; see the notes after them."], "sort": "scission of its N–H bond", "lengths_at_its_top_Å": {"N–H, parting": 1.4}, "bader_charge_of_the_gas's_atoms_at_its_end_e": -1.69, "reaction_energy_eV": {"r²SCAN+rVV10": -3.72, "rev-vdW-DF2": -3.34, "optB88-vdW": -3.16, "spread": "0.56 eV (15%)"}, "vibrations": "calculated", "log10_prefactor_per_second_at_400_C": 13.5, "notes_on_the_results": {"doubts": ["By r²SCAN+rVV10 at 400 °C its H could return within a second, so its rate holds only if that H is carried off.", "Its reaction energy is that of a lower form of the product, to which no way was calculated."]}}, "other_reactions": [{"equation": "aniline → C₆H₆N* + H*, by C–H scission", "r²SCAN+rVV10": {"reaction_energy_eV": -3.48}}]}, "bare HfO₂": {"cell": "1.19 nm², 93 atoms before the gas, 1×1 k-points and 540 eV", "whole_molecule": {"held_by": "1 bond between its N and the face's Hf and 1 hydrogen bond between its H and the face's O", "shortest_distances_Å": {"its N to the face's Hf": 2.35, "its H to the face's O": 2.26}, "its_most_stretched_bond": "N–C, by 4%", "bader_charge_of_the_bound_molecule_e": 0.09, "binding_energy_eV": {"r²SCAN+rVV10": -2.13, "rev-vdW-DF2": -1.85, "optB88-vdW": -2.08, "HSE06-D3(BJ)": -2.3, "ωB97M-V": -2.27, "spread": "0.45 eV (21%)"}, "vibrations": "calculated", "desorption": {"log10_prefactor_per_second_at_400_C": 18.0, "log10_rate_constant_per_second": {"r²SCAN+rVV10": [-1.1, 3.1, 5.8], "rev-vdW-DF2": [1.6, 5.2, 7.5], "optB88-vdW": [-0.7, 3.5, 6.1], "HSE06-D3(BJ)": [-2.8, 1.9, 4.8], "ωB97M-V": [-2.5, 2.1, 5.0], "spread": [4.4, 3.3, 2.7]}}}, "fastest_reaction_by_r²SCAN+rVV10_at_400_C": {"equation": "aniline → NHPh* + H*, by N–H scission", "doubts": ["Some of these results are doubtful; see the notes after them."], "sort": "scission of its N–H bond", "lengths_at_its_top_Å": {"N–H, parting": 1.37, "H–O, forming": 1.18, "N–Hf, forming": 2.25}, "bader_charge_of_the_gas's_atoms_at_its_end_e": 0.01, "reaction_energy_eV": {"r²SCAN+rVV10": -2.03, "rev-vdW-DF2": -1.72, "optB88-vdW": -1.86, "HSE06-D3(BJ)": -2.17, "ωB97M-V": -2.12, "spread": "0.45 eV (22%)"}, "vibrations": "calculated", "log10_prefactor_per_second_at_400_C": 13.1, "notes_on_the_results": {"doubts": ["By r²SCAN+rVV10 at 400 °C its product mostly falls back, so its rate rests on the assumed further step, and would be higher if that is quicker.", "Its reaction energy is that of a lower form of the product, to which no way was calculated."]}}}}, "inhibitor_layers": {"Mo(110)": {"form": "a layer of C₆H₆N from aniline, held by N–Mo and C–Mo bonds (aniline → C₆H₆N* + ½ H₂)", "molecules_in_the_cell": 4, "molecules_per_nm2": 2.6, "height_Å": 2.8, "bonds_to_the_face": {"N–Mo": {"for_each_molecule": 2.2, "mean_Å": 2.29}, "C–Mo": {"for_each_molecule": 9.5, "mean_Å": 2.43}}, "share_of_the_face_hidden_from_above": 0.93, "widest_opening_from_above_Å": 1.1, "widest_opening_with_one_missing_Å": 4.7, "energy_of_adding_the_first_eV": {"r²SCAN+rVV10": -3.3, "rev-vdW-DF2": -3.06, "optB88-vdW": -2.84, "spread": "0.46 eV (14%)"}, "loss_by_H₂": {"equation": "C₆H₆N* + H₂ → aniline + H*", "doubts": ["Some of these results are doubtful; see the notes after them."], "note": "In r²SCAN+rVV10 its top is crossed far faster than this, and the rate is set by the escape of what leaves.", "reaction_energy_with_the_by_product_adsorbed_eV": {"r²SCAN+rVV10": -0.27, "rev-vdW-DF2": -0.11, "optB88-vdW": -0.04, "spread": "0.23 eV (85%)"}, "reaction_energy_with_the_by_product_in_the_gas_eV": {"r²SCAN+rVV10": 2.42, "rev-vdW-DF2": 2.2, "optB88-vdW": 2.02, "spread": "0.40 eV (17%)"}, "the_same_with_the_product_settled_to_a_lower_form_which_the_rates_do_not_use_eV": {"r²SCAN+rVV10": 2.03, "rev-vdW-DF2": 1.83, "optB88-vdW": 1.66, "spread": "0.37 eV (18%)"}, "vibrations": "calculated", "notes_on_the_results": {"doubts": ["A stretch of its way has no located saddle, and a higher one may lie there.", "One of its bonds parts where no saddle was located, so its saddle is that of another stage.", "The layer is crowded, in that its weakest molecule gains 0.5 eV less than a lone one in r²SCAN+rVV10. Any one molecule's loss can relieve that, so a fast loss may only thin the layer."]}}}, "bare HfO₂": {"form": "a layer of C₆H₆N and H from aniline, held by N–Hf bonds (aniline → C₆H₆N* + H*)", "molecules_in_the_cell": 2, "molecules_per_nm2": 1.7, "height_Å": 3.0, "bonds_to_the_face": {"N–Hf": {"for_each_molecule": 1.0, "mean_Å": 2.24}}, "share_of_the_face_hidden_from_above": 0.6, "widest_opening_from_above_Å": 4.1, "widest_opening_with_one_missing_Å": 6.1, "face's_protons_left_in_the_cell": {"O–H": 1}, "energy_of_adding_the_first_eV": {"r²SCAN+rVV10": -2.03, "rev-vdW-DF2": -1.72, "optB88-vdW": -1.86, "HSE06-D3(BJ)": -2.17, "ωB97M-V": -2.12, "spread": "0.45 eV (22%)"}}}, "precursor_on_a_full_layer": {"Mo(110)": {"cell": "1.54 nm², with 140 atoms in the slab and its layer, 2×2 k-points and a cutoff of 540 eV", "doubts": ["Some of these results are doubtful; see the notes after them."], "whole_molecule": {"held_by": "the charge that it has traded with the surface, with hydrogen bonding of its O to an inhibitor's H", "shortest_distances_Å": {"its O to an inhibitor's H": 1.97}, "height_of_its_Mo_above_the_undisturbed_layer's_highest_heavy_atom_Å": 2.9, "bader_charge_of_the_bound_molecule_e": -0.64, "binding_energy_eV": {"r²SCAN+rVV10": -1.15, "rev-vdW-DF2": -0.97, "optB88-vdW": -1.16, "spread": "0.19 eV (17%)"}, "vibrations": "estimated", "desorption": {"log10_prefactor_per_second_at_400_C": 16.4, "log10_rate_constant_per_second": {"r²SCAN+rVV10": [6.7, 8.9, 10.3], "rev-vdW-DF2": [8.4, 10.2, 11.3], "optB88-vdW": [6.6, 8.8, 10.2], "spread": [1.8, 1.4, 1.1]}}}, "fastest_reaction_by_r²SCAN+rVV10_at_400_C": {"equation": "[C₆H₅N]H* + MoO₂Cl₂ → [C₆H₅N]MoO₂Cl* + HCl, where the inhibitor's group is in square brackets", "sort": "an attack at the inhibitor's own N–H", "lengths_at_its_top_Å": {"N–H, parting": 1.59, "H–Cl, forming": 1.43, "Mo–N, forming": 1.98}, "reaction_energy_with_the_by_product_in_the_gas_eV": {"r²SCAN+rVV10": 0.08, "rev-vdW-DF2": 0.19, "optB88-vdW": 0.11, "spread": "0.11 eV"}, "desorption_barrier_of_the_by_product_eV": {"r²SCAN+rVV10": 0.6, "rev-vdW-DF2": 0.52, "optB88-vdW": 0.55, "spread": "0.08 eV (13%)"}, "vibrations": "estimated", "log10_prefactor_per_second_at_400_C": 11.5}, "other_reactions": [{"equation": "MoO₂Cl₂ → MoOCl₂* + O*", "doubts": ["Some of these results are doubtful; see the notes after them."], "notes_on_the_results": {"doubts": ["At 400 °C its product mostly falls back.", "The search moved inhibitors by up to 1.8 Å across the face, and the energies include that. No barrier to those moves was calculated, so the layer may block more than this shows."]}}], "notes_on_the_results": {"doubts": ["The bound precursor is partly or wholly an ion, with no bond to the face or the layer. Such ions repel, so this binding holds only for about one to a cell, and doesn't show that they would fill the sites. No hybrid checked that transfer of charge, which semilocal functionals tend to overstate."]}}, "bare HfO₂": {"note": "These take the layer as given, though r²SCAN+rVV10 doesn't show it to stay at 400 or 550 °C.", "cell": "1.19 nm², with 121 atoms in the slab and its layer, 1×1 k-points and a cutoff of 540 eV", "whole_molecule": {"held_by": "bonding of its Mo to the face's O, bonding of its Cl to the face's Hf and hydrogen bonding of its O to an inhibitor's H", "shortest_distances_Å": {"its O to an inhibitor's H": 2.2, "its Cl to the face's Hf": 2.67, "its Mo to the face's O": 1.98}, "height_of_its_Mo_above_the_undisturbed_layer's_highest_heavy_atom_Å": -1.0, "bader_charge_of_the_bound_molecule_e": -0.21, "binding_energy_eV": {"r²SCAN+rVV10": -1.64, "rev-vdW-DF2": -1.32, "optB88-vdW": -1.52, "HSE06-D3(BJ)": -1.83, "spread": "0.51 eV (31%)"}, "vibrations": "estimated", "desorption": {"log10_prefactor_per_second_at_400_C": 17.0, "log10_rate_constant_per_second": {"r²SCAN+rVV10": [2.6, 5.9, 7.9], "rev-vdW-DF2": [5.7, 8.2, 9.8], "optB88-vdW": [3.8, 6.8, 8.6], "HSE06-D3(BJ)": [0.7, 4.4, 6.7], "spread": [5.0, 3.8, 3.1]}}}, "other_reactions": [{"equation": "MoO₂Cl₂ → MoO₂Cl* + Cl*", "doubts": ["Some of these results are doubtful; see the notes after them."], "notes_on_the_results": {"doubts": ["Its top is a constrained structure, and no saddle.", "At 400 °C its product mostly falls back.", "No top was located before its product, and none is given. A constrained structure beyond that product stands in for one in its rates, which would be about the same without it."]}}]}}, "precursor_on_a_layer_with_one_molecule_missing": {"Mo(110)": {"cell": "1.54 nm², with 127 atoms in the slab and its layer, 2×2 k-points and a cutoff of 540 eV", "not_searched": ["No further reaction was searched, since in the learned potential the precursor reacts freely with the face itself."], "whole_molecule": {"held_by": "bonding of its Mo to the face's Mo, bonding of its O to the face's Mo and bonding of its Cl to the face's Mo", "shortest_distances_Å": {"its Mo to the face's Mo": 2.38, "its O to the face's Mo": 2.07}, "height_of_its_Mo_above_the_undisturbed_layer's_highest_heavy_atom_Å": -0.3, "bader_charge_of_the_bound_molecule_e": -2.29, "binding_energy_eV": {"r²SCAN+rVV10": -5.66, "rev-vdW-DF2": -5.1, "optB88-vdW": -5.16, "spread": "0.56 eV (10%)"}, "vibrations": "estimated", "desorption": {"log10_prefactor_per_second_at_400_C": 18.2, "log10_rate_constant_per_second": {"r²SCAN+rVV10": [-35.3, -23.4, -15.8], "rev-vdW-DF2": [-29.9, -19.2, -12.4], "optB88-vdW": [-30.5, -19.6, -12.8], "spread": [5.4, 4.2, 3.4]}}}, "fastest_reaction_by_r²SCAN+rVV10_at_400_C": {"equation": "MoO₂Cl₂ → MoO₂Cl* + Cl*", "doubts": ["Some of these results are doubtful; see the notes after them."], "sort": "scission of its Mo–Cl bond", "lengths_at_its_top_Å": {"Mo–Cl, parting": 2.71}, "reaction_energy_eV": {"r²SCAN+rVV10": -5.62, "rev-vdW-DF2": -5.02, "optB88-vdW": -5.02, "spread": "0.60 eV (11%)"}, "vibrations": "from the clean face and estimated", "log10_prefactor_per_second_at_400_C": 13.2, "notes_on_the_results": {"doubts": ["By r²SCAN+rVV10 at 400 °C its product mostly falls back, so its rate rests on the assumed further step, and would be higher if that is quicker, as when its parts move apart on the metal or one of them desorbs."]}}}, "bare HfO₂": {"note": "These take the layer as given, though r²SCAN+rVV10 doesn't show it to stay at 400 or 550 °C.", "cell": "1.19 nm², with 107 atoms in the slab and its layer, 1×1 k-points and a cutoff of 540 eV", "doubts": ["Some of these results are doubtful; see the notes after them."], "whole_molecule": {"held_by": "bonding of its O to the face's Hf, bonding of its Mo to the face's O, bonding of its Cl to the face's Hf and hydrogen bonding of its O to an inhibitor's H", "shortest_distances_Å": {"its Cl to the face's Hf": 3.06, "its Mo to the face's O": 2.06, "its O to the face's Hf": 1.96}, "height_of_its_Mo_above_the_undisturbed_layer's_highest_heavy_atom_Å": -1.2, "bader_charge_of_the_bound_molecule_e": -0.78, "binding_energy_eV": {"r²SCAN+rVV10": -2.24, "rev-vdW-DF2": -1.71, "optB88-vdW": -1.92, "HSE06-D3(BJ)": -2.62, "spread": "0.91 eV (41%)"}, "vibrations": "estimated", "desorption": {"log10_prefactor_per_second_at_400_C": 17.0, "log10_rate_constant_per_second": {"r²SCAN+rVV10": [-3.2, 1.3, 4.2], "rev-vdW-DF2": [1.9, 5.3, 7.4], "optB88-vdW": [-0.1, 3.8, 6.2], "HSE06-D3(BJ)": [-6.8, -1.5, 1.9], "spread": [8.7, 6.8, 5.5]}}}, "fastest_reaction_by_r²SCAN+rVV10_at_400_C": {"equation": "MoO₂Cl₂ → MoO₂Cl* + Cl*", "doubts": ["Some of these results are doubtful; see the notes after them."], "sort": "scission of its Mo–Cl bond", "reaction_energy_eV": {"r²SCAN+rVV10": -2.93, "rev-vdW-DF2": -2.43, "optB88-vdW": -2.64, "HSE06-D3(BJ)": -3.01, "spread": "0.58 eV (20%)"}, "vibrations": "from the clean face and estimated", "notes_on_the_results": {"doubts": ["No barrier was found on the path to its product, so its rate is an upper limit.", "That nothing hinders its way from the gas is the learned potential's finding alone.", "The search met a form of the layer that lies 0.17 eV below the one that it was given, and its energies count from that.", "Other bonds changed too, or an inhibitor was pushed up, and the energies include that."]}}, "other_reactions": [{"equation": "[C₆H₅N]H* + MoO₂Cl₂ → [C₆H₅N]MoO₂Cl* + HCl, where the inhibitor's group is in square brackets", "doubts": ["Some of these results are doubtful; see the notes after them."], "r²SCAN+rVV10": {"reaction_energy_with_the_by_product_in_the_gas_eV": -0.85}, "notes_on_the_results": {"doubts": ["No barrier was found.", "That nothing hinders its way from the gas is the learned potential's finding alone.", "In the learned potential its products didn't keep the equation's bonds while they lay together on the surface, so only their energy apart is given.", "The search met a form of the layer that lies 0.17 eV below the one that it was given, and its energies count from that.", "Other bonds changed too, or an inhibitor was pushed up, and the energies include that."]}}, {"equation": "MoO₂Cl₂ → its products* (Mo–Cl parted)", "doubts": ["Some of these results are doubtful; see the notes after them."], "r²SCAN+rVV10": {"reaction_energy_eV": -2.4}, "notes_on_the_results": {"doubts": ["No barrier was found.", "That nothing hinders its way from the gas is the learned potential's finding alone.", "The search met a form of the layer that lies 0.17 eV below the one that it was given, and its energies count from that.", "Other bonds changed too, or an inhibitor was pushed up, and the energies include that."]}}], "notes_on_the_results": {"doubts": ["The search met a form of the layer that lies 0.17 eV below the one that it was given, and its energies count from that.", "D3's coefficients for Mo switch near these structures, by a step of about 0.12 eV for each such atom, so HSE06-D3(BJ)'s values are less sure."]}}}, "comparison": {"about": "These are calculated steps on ideal slabs, and no forecast of whether or where a film grows, even where the methods agree. A rule that we built on such steps called 22 of 50 published cases of selective deposition rightly (44%), where always saying “no selectivity” gets 25. What follows comes from the same states as the rates above. The precursor's uptake is how often an empty site gains it for at least a second. Where the bound molecule stays that long, every collision is assumed to count, less any that a calculated saddle before that state turns back. Otherwise it's the collisions times the chance of its likeliest reaction that leaves its central atom there. It has a range where a product can fall back or carry that atom off, or where the whole molecule, if it ignored its neighbours, would fill most sites but leaves within a second, as the further step that uses that state up takes a second or no time. Where r²SCAN+rVV10 has a by-product leave within that second, its calculated exit is the further step, and gives no range. By our own criterion the inhibitor stays where a lone molecule takes the layer's form within 100 s at 100 Pa, and then can't return to the gas within a second. A form that loses an H to a metal, or an acidic one to a bare metallic nitride's N or a metal's adsorbed O (whose hop to the metal is assumed), stays instead unless it's over 0.2 eV uphill in free energy, with that H adsorbed or gone as H₂ at 0.1 Pa, and always where we lack the H's energy. The layer is then taken to be complete, unless heat removes one of its molecules, or takes one over the top of a scission on a metal (other than a β hydrogen's), within a second, which may only thin it, and the precursor then has no rate. Nor has it where a form that wouldn't last crosses such a top, or loses one of two fragments other than H, sooner than it returns to the gas. Otherwise, where no form stays the surface is taken to be clean, though a few molecules may still break there, and where only another form does, whose layer wasn't calculated, the precursor has no rate. A layer is full by our own cut-off on what a further molecule gains, and a missing molecule's site is as it was before the inhibitor came. Further bonds, cross-links and reactions of a molecule's leftover ligands are left out, and only a few sorts of loss were searched. A form that has given off a by-product is assumed not to return, though on a hydroxylated oxide it might, by taking a neighbouring OH's proton.", "the_inhibitor's_fate": {"Mo(110)": {"note": "These leave out its decomposition, which has no calculated rate.", "r²SCAN+rVV10": ["stays unless it decomposes", "stays unless it decomposes", "stays unless it decomposes"], "rev-vdW-DF2": ["stays unless it decomposes", "stays unless it decomposes", "stays unless it decomposes"], "optB88-vdW": ["stays unless it decomposes", "stays unless it decomposes", "stays unless it decomposes"]}, "bare HfO₂": {"note": "These leave out its decomposition, which has no calculated rate.", "r²SCAN+rVV10": ["stays", "doesn't stay", "doesn't stay"], "rev-vdW-DF2": ["doesn't stay", "doesn't stay", "doesn't stay"], "optB88-vdW": ["stays in another form", "doesn't stay", "doesn't stay"], "HSE06-D3(BJ)": ["stays", "doesn't stay", "doesn't stay"], "ωB97M-V": ["stays", "doesn't stay", "doesn't stay"]}}, "log10_of_the_precursor's_uptake_on_Mo(110)_over_that_on_bare HfO₂": {"without the inhibitor": {"r²SCAN+rVV10": [0.0, 0.0, 0.0], "rev-vdW-DF2": [0.0, 0.0, "0.0 to 3.3"], "optB88-vdW": [0.0, 0.0, "0.0 to 2.2"], "spread": [0.0, 0.0, 3.3]}}, "at_400_C": {"the inhibitor": "By r²SCAN+rVV10, on Mo(110) the inhibitor stays unless it decomposes, and on bare HfO₂ it doesn't stay. On Mo(110) no rate is given for the layer's loss by heat. The film's own surface is like Mo(110), so in this model further doses of the inhibitor would fare on the film as they do there.", "without the inhibitor": "By r²SCAN+rVV10, on Mo(110) the precursor binds by 5.1 eV and stays, and is assumed to be taken up at every collision, which is an upper limit, as any barrier on its way in is left out. On Mo(110) its bound state already has a bond far longer than in the gas, and so is partly reacted. On bare HfO₂ the precursor binds by 3.1 eV and stays, and is assumed to be taken up at every collision, which is an upper limit, as any barrier on its way in is left out. Its calculated uptake is within tenfold on the two by all 3 methods. It's over 1 s⁻¹ on both by all 3 methods."}}, "run_times": {"about": "Measured hours of all the calculations that this pair draws on, most of which other records share. A card is a GPU.", "programs": ["dft", "dft", "PET-MAD-S 1.6.0", "simple-dftd3 1.7"], "r²SCAN+rVV10": {"core_hours": 1061.55, "card_hours": 0.94}, "rev-vdW-DF2": {"core_hours": 139.48}, "optB88-vdW": {"core_hours": 140.82}, "HSE06-D3(BJ)": {"core_hours": 110.98}, "ωB97M-V": {"core_hours": 202.21}, "searches, and other runs": {"core_hours": 400.25, "card_hours": 0.2}}}